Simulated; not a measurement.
{"formula": "SrBi2Ta2O9", "space_group": "Aea2", "property": "spin–orbit splittings at the band edges", "method": {"name": "r²SCAN with spin–orbit coupling", "program": "dft", "known_error": "In our tests on 11 semiconductors with no atom heavier than tellurium, r²SCAN's split-off energies were typically 5% under the measured ones (in Carrier and Wei, arXiv:cond-mat/0403409), while its gaps are usually too narrow, and its spin splittings have had only one test against measurement (Sakano et al., arXiv:1205.3005)."}, "notes": ["The bands, and so the gap, were made self-consistent with spin–orbit coupling, with no atom moved.", "Coordinates of k are in the reciprocal axes of the conventional cell."], "structure": {"cell": {"a": 5.554, "b": 25.159, "c": 5.585}, "sites": [["Sr", "4a", 0, 0, 0], ["Bi", "8b", -0.0065, 0.2003, 0.1081], ["Ta", "8b", -0.0004, 0.0833, 0.5016], ["O", "4a", 0, 0, 0.4866], ["O", "8b", -0.0113, 0.158, 0.477], ["O", "8b", 0.2384, 0.076, 0.2304], ["O", "8b", 0.2405, 0.4256, 0.2508], ["O", "8b", 0.2545, 0.2499, 0.8035]], "relaxed_in": "r²SCAN", "starting_structure": "a calculated one from the Open Quantum Materials Database"}, "values": {"r²SCAN_gap_without_the_coupling_eV": 2.86, "r²SCAN_gap_with_the_coupling_eV": 2.84, "valence_top_at": "near k = (0.46, 0.96, 0.46)", "conduction_bottom_at": "near k = (0.01, 0.98, 0)", "valence_spin_splitting_meV": 8, "conduction_spin_splitting_meV": 5, "conduction_spin_splitting_coefficient_α_eV_Å": 0.22}, "measured": ["Measured on SrBi2Ta2O9 (Cmc21): band gap 3.94 eV (photoconductivity)."], "ground_state": {"method": "r²SCAN", "program": "dft", "energy_above_hull_meV_per_atom": 5, "magnetic_order": "none"}, "notes_on_the_results": {"notes": ["Without the coupling, neither edge is a threefold level that lies clear of the other bands, so no split-off energy is given.", "Spins at the valence edge: the band's two branches lie 8.4 meV apart. The edge lies 0.132 Å⁻¹ from the zone-boundary point k = (0.5, 0.5, 0.5), where time reversal makes them meet, and 3.9 meV higher than the band there. At that point the level is fourfold, or nearly, so no one linear coefficient describes it.", "Spins at the conduction edge: the band's two branches lie 5.2 meV apart. The edge lies 0.013 Å⁻¹ from the zone-boundary point k = (0, 1, 0), where time reversal makes them meet, and 1.1 meV lower than the band there. Near that point they part by 2αk, with a linear coefficient α of 0.22 eV Å along [1 0 0] and next to nothing across it. The spins keep mostly to one axis, along [0 1 0]. Their component along it makes up 100% of their squared length, with each direction of k weighted by its splitting squared. Rashba's pattern makes up 57% of the spins' squared length, with the same weights.", "The remaining notes are on the crystal's structure and ground state.", "The crystal lies 5 meV per atom above another structure of this formula, a measured one (COD 1525918) in space group Cmc2_1.", "Without spin–orbit coupling, a wide gap in r²SCAN of an oxide of Bi is typically within about 10% of the measured edge of absorption."]}, "run_times": {"this_property": ["r²SCAN+SOC single point with band energies (28 atoms, 32 k-points, with a search for the band edges over many further k-points): 1.9 min on 16 vCPUs (AMD EPYC)."]}}